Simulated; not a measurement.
{"formula": "KNO2", "space_group": "P2_1/c", "property": "elastic stiffness", "method": {"name": "r²SCAN, from the stresses under strains of about 1% with the atoms relaxed, at 0 K", "program": "dft", "known_error": "In our tests of r²SCAN on semiconductors and insulators without moments, the bulk modulus was typically 6% from the measured one (167 crystals), and the shear modulus 4%, mostly too high (57)."}, "notes": ["The constants are the independent ones, in Voigt's notation, with x along a and y in the plane of a and b.", "The first three moduli are a polycrystal's, as Hill's means of Reuss's and Voigt's bounds, and they give the sound speeds and the Debye temperature. The hydrostatic bulk modulus is a single crystal's, in the limit of zero pressure. The minimum conductivity is Cahill's estimate of what vibrations alone would carry in the same solid fully disordered, at high temperature, and isn't the crystal's.", "An elastically stable crystal can still have unstable vibrations.", "The remaining notes are on the crystal's structure and ground state.", "The gap in r²SCAN is typically 20 to 30% too narrow, by our tests."], "caution": "Some of these results are doubtful; see the notes after them.", "structure": {"cell": {"a": 4.384, "b": 9.725, "c": 6.925, "beta": 107.47}, "sites": [["K", "4e", 0.0842, 0.1384, 0.285], ["N", "4e", 0.4275, 0.5909, 0.6806], ["O", "4e", 0.2965, 0.0888, 0.6953], ["O", "4e", 0.3461, 0.7029, 0.5892]], "relaxed_in": "r²SCAN", "starting_structure": "a calculated one from the Materials Project"}, "values": {"bulk_modulus_GPa": 14.2, "shear_modulus_GPa": 5.9, "young_modulus_GPa": 15.5, "poisson_ratio": 0.32, "elastically_stable": true, "elastic_constants_GPa": {"C11": 19.9, "C12": 17.1, "C13": 11.1, "C22": 29.7, "C23": 12.8, "C33": 24.0, "C44": 5.3, "C55": 5.8, "C66": 16.2, "C15": 3.4, "C25": -0.2, "C35": 6.9, "C46": -0.6}, "density_g_per_cm3": 2.01, "hydrostatic_bulk_modulus_GPa": 11.1, "bulk_modulus_bounds_GPa": [11.1, 17.3], "shear_modulus_bounds_GPa": [4.1, 7.6], "universal_anisotropy_index": 4.8, "bulk_over_shear_modulus": 2.41, "young_moduli_along_x_y_z_GPa": [7.9, 10.1, 10.0], "linear_compressibilities_along_x_y_z_per_TPa": [56.8, -24.9, 58.6], "longitudinal_sound_speed_km_per_s": 3.31, "transverse_sound_speed_km_per_s": 1.71, "mean_sound_speed_km_per_s": 1.92, "debye_temperature_K": 219, "minimum_lattice_thermal_conductivity_W_per_m_K": 0.55}, "measured": ["Measured on KNO2 (phase not stated): density 1.9 g/cm³ (specific gravity).", "Measured on KNO2 (phase not stated): density 1.9 g/cm³ (293 K).", "Measured on KNO2 (phase not stated): density 1915 kg/m³ (298 K)."], "ground_state": {"method": "r²SCAN", "program": "dft", "energy_above_hull_meV_per_atom": 16, "magnetic_order": "none"}, "notes_on_the_results": {"notes": ["The crystal is so anisotropic that its polycrystal's moduli are only a rough guide."]}, "run_times": {"this_property": ["r²SCAN relaxation in a fixed cell for the elastic constants, 9 runs (16 atoms, 72 k-points): from 13 s (5 steps) to 21 s (8 steps) on 16 vCPUs (AMD EPYC), summing to 2.6 min."]}}